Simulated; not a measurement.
{"film": "amorphous In–Ga–Zn oxide (In:Ga:Zn = 3:1:2)", "defect": "one H in an oxygen vacancy", "series": "Single H atoms in oxygen vacancies in amorphous In–Ga–Zn oxide (In:Ga:Zn = 3:1:2), from site to site", "method": "Plane-wave PAW DFT in our DFT code, at the one k-point (¼, ¼, ¼) and at the film's own fixed lattice. r²SCAN found the structures, with the middle of a smooth cutoff at 330 eV in the searches and then at 540 eV. HSE06, DD-PBE0 and HISS are single points at those structures, at 510 eV. DD-PBE0 has 1/ε∞ = 0.26 of exact exchange, by the film's calculated ε∞, and HISS is a double range-separated hybrid. An even number of electrons was relaxed without spin, and then tested for a lower magnetic state in r²SCAN, but in the hybrids only at saddles with a narrow gap. \"HSE06, relaxed\" is no single point, but has each structure converged again in HSE06. At each charge DFT relaxed starting structures about the site, and for a full shell that stayed there a learned potential proposed more. The lowest form at the site was taken, which needn't be the lowest in the cell. Where hops were searched, it then settled, step by step, into any lower minimum that it reaches with its electrons kept, either over less than 0.2 eV or, if that minimum is no hop away, by a way no higher than its lowest hop. Values are for the settled form unless they say otherwise. Only forms with the H on metal were searched, and a hydroxyl beside trapped electrons may lie lower. Further electrons count as the defect's if a metal within 4.2 Å of the H has a good share of them, so their trap may be a new bond beside it. Some starts at −1 moved metals or an O by 1 to 3 Å to make room for one, and how fast such a form arises is unknown. The learned potential followed up only the first round of those starts, and only where that gave a new or lower form. A formation energy has the Fermi level at the conduction edge, counts O from ½O₂ and H from ½H₂ at rest, and has Kumagai and Oba's correction for a charge's images. A level (q/q′) is the Fermi level at which those charges tie. Levels are counted from the same method's conduction edge in the perfect cell, with its atoms at rest, so a negative one is in the gap and a positive one in the band. That edge is at Γ, from a 2×2×2 mesh. Electrons that spread over more than a quarter of the atoms are the band's, and give no value. Atoms' shares and charges, lengths and harmonic wavenumbers are r²SCAN's. A free energy adds the ideal gas and three modes for each atom that comes or goes, and no other change in the film's vibrations or edges. To see whether the glass itself had relaxed, each full shell's form was undone, with any missing O put back in the best of up to 25 holes. A form one hop away wasn't, and may include such a gain. It's the end of one of the lowest few hops, and others may end lower. In, Ga and Zn count as bonded to O within 2.65, 2.35 and 2.5 Å, and to H within 2.45, 2.2 and 2.25. A bond to O is broken or made if it passes that by 0.15 Å on both sides. Coordinates are in Å from the O, the vacant site, the H or the middle of two H.", "film's_making": "The film is modelled by 7 cubic, periodic and stoichiometric cells of 168 atoms, with no surface and no hydrogen of their own. A learned potential cooled each from a melt, at 10 K/ps from 1,900 to 700 K, at no pressure. 1 more of this film's cells was dropped for beginning to crystallise. r²SCAN relaxed the cells to zero pressure, though a cube keeps a shear stress of about 1 GPa, and aged them: it put a vacancy (neutral, and +2) or a proton at each O, or a hydride beside each metal atom, relaxed, undid that and relaxed again, and kept any form that was over 0.04 eV lower with no O–O or metal–metal bond. A wider search can still find lower ones. A sputtered or ALD film isn't made so, and its structure may differ.", "known_errors": "At 34 sites r²SCAN's search was repeated with twice the effort and another seed. Of their 60 forms, 49 kept their energy within 0.05 eV. Seven came out lower, by up to 0.4 eV (about 30% of r²SCAN's gap), and four higher, by up to 0.75. Forms in five compositions were relaxed again in cells eight times as large, in r²SCAN at the lower cutoff and with no new search. Some bare vacancies then gave their electrons to the band, and fell by 0.4 to 1.5 eV (30% of r²SCAN's gap or more), so the small cell can hold forms that a film wouldn't. They were all three neutral ones whose filled level lay within 0.3 eV of the conduction edge, three of 13 from there to 0.7, and seven of nine at +1 within 0.6, but none of 13 deeper forms. With electrons kept at the defect, 39 levels moved by 0.05 eV (root mean square; 4% of that gap), and 81 formation energies by 0.06, but 20 others, in which more than five atoms move over 0.5 Å, by 0.18 (15%). At the same structures, 16 r²SCAN levels differed in VASP by 0.04 eV, and 40 formation energies by 0.07 (root mean squares; 3 and 5% of the gap). From each method's conduction edge, 29 levels lay on average 0.57 eV higher in r²SCAN than in the RPA with G₀W₀'s edge, and 0.40 higher in HSE06 (19 and 14% of G₀W₀'s gap). DD-PBE0's and HISS's differed from the RPA's by 2 and 5% of it (root mean squares), though their gaps are 17% wider. Those tests were made before starts that rearrange the film were added at −1. With about twice the starts, that form's energy then stayed within 0.05 eV at 11 of 16 sites, fell at two, by up to 0.7 eV (about half of r²SCAN's gap), and rose at three, by up to 0.5. In cells eight times as large, 20 forms with two electrons trapped beside one H were relaxed again too. Five of the nine whose filled level lay over r²SCAN's conduction edge or within 0.3 eV of it gave them to the band, but none of 11 deeper ones. With their electrons kept, their levels moved by 0.05 eV (root mean square; 3% of r²SCAN's gap). ", "lab_check": "We found no measured thermodynamic level or formation energy of this defect in an amorphous film, so those and their trends with composition are unchecked. In crystalline ZnO, r²SCAN makes H on an O site a shallow donor, as is observed. Five of hydrogen's harmonic wavenumbers in crystalline ZnO and In₂O₃ were 5.3% from measured ones in r²SCAN (root mean square, with the stretches' anharmonicity taken out), which just misses our bar of 5%. This defect's two were 8% low and 5% high. HSE06's gap of amorphous InGaZnO₄ is 21% under measured ones, and DD-PBE0's and HISS's are 8 to 9% over.", "cell": {"atoms": "In36 Ga12 Zn24 O96", "side_Å": 13.01, "film's_density_g/cm³": 6.19}, "site": "cell 5, site 86 (In4), an O that was chosen at random, apart from its cell's others", "that_O_in_the_perfect_film": {"its_metals_(and_how_many_O_each_has)": "In at 2.08 Å (5 O), In at 2.16 Å (5 O), In at 2.20 Å (6 O), In at 2.28 Å (6 O)", "Bader_charge_e": -1.29, "electron's_potential_energy_over_the_mean_at_O_eV": -0.43, "atoms_within_3.5_Å_xyz": "O 0.00 0.00 0.00; In 0.86 -0.29 -1.87; In -0.17 -1.26 1.74; In -1.74 1.33 0.19; In 1.78 1.25 0.67; O -0.01 2.47 1.19; O -1.72 0.29 2.18; O 1.50 0.04 2.41; O 1.86 1.62 -1.44; O -0.94 -2.84 0.61; O 0.08 -2.17 -2.34; O -1.96 1.77 -1.86; O 1.76 -2.81 -0.09; Ga 0.08 -3.27 -0.88"}, "cell's_gap_eV": {"r²SCAN": 1.22, "HSE06": 2.31, "DD-PBE0": 3.1, "HISS": 3.22, "HSE06, relaxed": 2.38}, "calculated_static_permittivity_in_the_correction": 13.9, "charges": [{"charge": "+1", "starting_structures": "28", "hydrogen_is": "H on metal", "hydrogen": [{"nearest_O_Å": 2.433, "its_metals": "In at 1.77 Å (4 O), In at 2.34 Å (5 O), In at 2.35 Å (5 O)", "Bader_charge_e": -0.45}], "from_the_chosen_site_Å": 0.3, "film's_change": {"furthest_move": "O by 1.62 Å", "move_over_0.5_Å": "7 O, 1 Zn and 1 In", "bonds_broken": "1 In–O and 4 Zn–O", "bonds_made": "4 In–O, 1 Ga–O and 2 Zn–O"}, "atoms_within_3.5_Å_xyz": "H 0.00 0.00 0.00; In 0.60 -0.19 -1.66; In 1.69 1.41 0.81; In -0.08 -1.52 1.79; O -1.60 0.00 1.83; In -2.13 1.54 0.35; O -0.26 2.42 1.12; O 1.66 1.73 -1.30; O 1.25 0.12 2.45; O 1.29 -2.56 0.35; O -0.15 -2.09 -2.17; O -1.31 -2.83 0.73; O -2.14 1.78 -1.73; Ga -0.31 -3.24 -0.75; O 2.53 -0.94 -2.10; O 3.45 0.11 0.23", "H's_wavenumbers_cm⁻¹": [1658, 751, 517], "formation_energy_eV": {"r²SCAN": 3.04, "HSE06": 3.23, "DD-PBE0": 3.6, "HISS": 4.05}, "of_which_the_images'_correction_in_r²SCAN_eV": 0.05, "a_lower_form_one_hop_away": {"hop": "from H on metal to a hydroxyl", "barrier_in_r²SCAN_eV": 1.13, "formation_energy_eV": {"r²SCAN": 2.89, "HSE06": 3.04, "DD-PBE0": 3.42, "HISS": 4.04}}, "to_add_for_a_free_energy_eV": {"note": "Those two gases can't be in equilibrium together. In H₂, water sets a far lower potential for O, which wasn't calculated."}}, {"charge": "0", "starting_structures": "9, of which 9 gave electrons to the conduction band", "no_form": "r²SCAN found none here, and the hybrids weren't tried."}, {"charge": "−1", "starting_structures": "74, of which 42 gave electrons to the conduction band, 6 trapped their charge elsewhere in the film and 1 went to another place or bonding", "hydrogen_is": "H on metal", "hydrogen": [{"nearest_O_Å": 2.673, "its_metals": "In at 1.85 Å (5 O), In at 1.93 Å (4 O)", "Bader_charge_e": -0.45}], "trapped_electrons": {"of_the_highest_filled_level": "In with 3 O has 22% (and gains 0.76 e), In with 5 O has 10% (and gains 0.36 e)", "closest_of_those_metals": "In–In at 2.98 Å, against 3.35 in the perfect film"}, "from_the_chosen_site_Å": 1.28, "film's_change": {"furthest_move": "O by 0.93 Å", "move_over_0.5_Å": "3 O and 1 Ga", "bonds_broken": "2 In–O, 1 Ga–O and 1 Zn–O", "bonds_made": "3 In–O, 2 Ga–O and 1 Zn–O"}, "atoms_within_3.5_Å_xyz": "H 0.00 0.00 0.00; In -0.87 1.38 0.86; In 1.69 -0.42 -0.84; O -1.37 2.01 -1.11; O -0.71 0.18 2.81; O 1.03 -2.30 -1.45; In 0.99 -1.28 2.45; O 1.15 0.16 -2.71; O 0.91 2.28 1.94; O 2.79 1.43 -0.48; O -2.94 0.33 1.18; O 0.12 -2.94 1.45; In -2.28 0.65 -2.42; O -1.61 -1.29 -2.69; In 2.85 0.89 1.61", "H's_wavenumbers_cm⁻¹": [1510, 709, 687], "trapped_electrons'_Kohn–Sham_level_eV": {"r²SCAN": -0.3, "HSE06": -0.9, "DD-PBE0": -1.63, "HISS": -1.44, "HSE06, relaxed": -0.95}, "formation_energy_eV": {"r²SCAN": 4.98, "HSE06": 4.66, "DD-PBE0": 4.36, "HISS": 4.8, "HSE06, relaxed": 4.61}, "of_which_the_images'_correction_in_r²SCAN_eV": 0.11, "to_add_for_a_free_energy_eV": {"note": "Those two gases can't be in equilibrium together. In H₂, water sets a far lower potential for O, which wasn't calculated."}}], "level_(+1/−1)_from_the_conduction_edge_eV": {"r²SCAN": 0.97, "HSE06": 0.72, "DD-PBE0": 0.38, "HISS": 0.37}, "that_level_with_the_lower_forms_one_hop_away_eV": {"r²SCAN": 1.04, "HSE06": 0.81, "DD-PBE0": 0.47, "HISS": 0.38}, "stable_charge_at_the_conduction_edge,_before_any_hop": {"r²SCAN": "+1", "HSE06": "+1", "DD-PBE0": "+1", "HISS": "+1"}, "those_methods_agree_on_it": true, "formation_energy_of_this_site's_vacancy_with_no_H,_before_any_settling_elsewhere,_by_charge_eV": {"+2": {"r²SCAN": 3.83, "HSE06": 4.09, "DD-PBE0": 4.81, "HISS": 5.27, "HSE06, relaxed": 4.11}, "0": {"r²SCAN": 3.66, "HSE06": 3.41, "DD-PBE0": 3.45, "HISS": 3.87, "HSE06, relaxed": 3.4}}, "energy_of_filling_it_from_H₂,_for_each_H,_with_electrons_at_the_conduction_edge_eV": {"from charge 0 to +1": {"r²SCAN": -0.62, "HSE06": -0.18, "DD-PBE0": 0.15, "HISS": 0.18}, "from charge +2 to +1": {"r²SCAN": -0.79, "HSE06": -0.86, "DD-PBE0": -1.22, "HISS": -1.22}}, "repeats": [{"method": "Exact exchange with RPA correlation in our DFT code, on r²SCAN's orbitals, with a screening cutoff of 200 eV and at the same k-point and structures. The program warns of so coarse a mesh, but in one InGaZnO₄ cell a 2×2×2 one moved a level and two barriers by under 0.01 eV (about 1% of a barrier). The gap and the edge are G₀W₀'s, on r²SCAN, with a 2×2×2 mesh and a screening cutoff of 100 eV, and the images' correction is r²SCAN's.", "cell's_gap_eV": 2.68, "level_(+1/−1)_from_the_conduction_edge_eV": 0.4}], "notes": ["At charge +1, relaxing in HSE06 led to another structure, with a move of 0.6 Å, so that has no value.", "At charge +1, the film doesn't go back once the defect is undone, but in r²SCAN stays 0.16 eV over where it began."], "note_on_the_runs": "A run of rough relaxations has up to four, with the time of all and the steps of the longest.", "run_times": ["rough r²SCAN relaxations of a search, in our DFT code, 21 runs (168 atoms): 72 to 630 s each on 8 vCPUs (AMD EPYC).", "relaxations with a learned potential, and not DFT, 2 runs (168 atoms): 5 to 7 s each on one shared H100.", "rough r²SCAN relaxations of a search, in our DFT code, 32 runs (168 atoms): 76 to 2,184 s each on 4 vCPUs (AMD EPYC, Intel Xeon).", "r²SCAN relaxation and single point, in our DFT code, 5 runs (168 atoms): 159 to 393 s each on 8 vCPUs (AMD EPYC).", "single points in HSE06, DD-PBE0, HISS, with the search for lower states, in our DFT code, 2 runs (168 atoms): 45 to 47 s each on one H200.", "HSE06 relaxation and single point, in our DFT code, 2 runs (168 atoms): 25 to 27 s each on one H200.", "r²SCAN force constants by finite differences, in our DFT code, 3 runs (168 atoms): 196 to 284 s each on 8 vCPUs (AMD EPYC, Intel Xeon).", "single points in HSE06, DD-PBE0, HISS, with the search for lower states, in our DFT code (168 atoms): 66 s on one H100.", "HSE06 relaxation and single point, in our DFT code (168 atoms): 26 s on one H100.", "the molecule O₂ in each method, in our DFT code (2 atoms): 46 s on one H200.", "the molecule H₂ in each method, in our DFT code (2 atoms): 46 s on one H200.", "single point with r²SCAN, then GW, in our DFT code (168 atoms): 42 s on one H100.", "single point with r²SCAN, then the RPA, in our DFT code (168 atoms): 95 s on one H200.", "single point with r²SCAN, then the RPA, in our DFT code (168 atoms): 110 s on one H100.", "single points in r²SCAN, HSE06, DD-PBE0, HISS, with the search for lower states, in our DFT code (168 atoms): 123 s on one H200.", "single points in HSE06, with the search for lower states, in our DFT code (168 atoms): 37 s on one H200."]}